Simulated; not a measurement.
{"formula": "BaSrPtO4", "space_group": "I4mm", "property": "relaxed structure and formation energy", "method": {"name": "r²SCAN", "program": "our DFT code", "known_error": "On oxides and halides in our tests, it missed measured formation enthalpies by 0.07 eV per atom and volumes by 1% on average. Its competing phases and elements may have used any of our builds. Put on one zero, their energies agreed within 0.13 meV per atom in nine of ten, but about one magnetic run in fifty ended in another state."}, "notes": ["A learned potential took the relaxation's first steps, and DFT finished it. No distortion of lower symmetry was looked for, except any that an order of spins or orbitals brings, so the crystal may be unstable against one.", "The values with spin–orbit coupling rest on a further run, with no atom moved. All the others leave it out. In our tests on six compounds, our DFT code and VASP differed by 0.01 eV per atom on average in the coupling's effect on the formation energy.", "The hull is built from a list of measured and predicted phases of these elements, in the same method. Most of those were relaxed by a learned potential and then loosely by DFT, which in a few left the potential's cell as it was.", "In our tests the cohesive energies of 22 transition metals missed by 0.4 eV per atom on average, and a compound carries its elements' errors in proportion.", "The states at the Fermi level are averaged over about 0.1 eV.", "A label such as O1 counts that element's sites, in the structure's order.", "The formation energy is relative to bcc Ba, fcc Sr (ferromagnetic in r²SCAN, unlike the real metal; the moments lower that metal by about 8 meV per Sr atom), fcc Pt and O₂ molecules.", "Our list of phases has no other structure of this formula, so none was compared."], "caution": "Some of these results are doubtful; see the notes after them.", "structure": {"cell": {"a": 4.001, "c": 12.932}, "sites": [["Ba", "2a", 0, 0, 0], ["Sr", "2a", 0, 0, 0.2907], ["Pt", "2a", 0, 0, 0.6442], ["O", "2a", 0, 0, 0.4846], ["O", "2a", 0, 0, 0.8034], ["O", "4b", 0, 0.5, 0.165]], "relaxed_in": "r²SCAN", "before_relaxation": {"source": "a calculated one from the Alexandria database", "space_group": "I4mm", "cell": {"a": 4.052, "c": 13.088}, "sites": [["Ba", "2a", 0, 0, 0], ["Sr", "2a", 0, 0, 0.2912], ["Pt", "2a", 0, 0, 0.6442], ["O", "2a", 0, 0, 0.4845], ["O", "2a", 0, 0, 0.8045], ["O", "4b", 0, 0.5, 0.1678]]}}, "values": {"formation_energy_eV_per_atom": -2.045, "energy_above_hull_meV_per_atom": 73, "cohesive_energy_eV_per_atom": 5.03, "band_gap_eV": 0.0, "states_at_fermi_level_per_eV_per_atom": 0.1, "unenhanced_sommerfeld_coefficient_mJ_per_K2_per_mol_of_atoms": 0.23, "density_g_per_cm3": 7.77, "volume_Å3_per_atom": 14.79, "magnetic_order": "none", "formation_energy_with_spin_orbit_eV_per_atom": -2.061, "band_gap_with_spin_orbit_eV": 0.0, "states_at_fermi_level_with_spin_orbit_per_eV_per_atom": 0.1, "dimensions_of_bonding": 3, "is_polar": true, "nearest_neighbours_Å": {"Pt–O": 2.02, "Sr–O": 2.51, "Ba–O": 2.54}, "neighbours": {"Ba": "9 O (1 at 2.54, 4 at 2.84 and 4 at 2.93 Å)", "Sr": "9 O (1 at 2.51, 4 at 2.58 and 4 at 2.83 Å)", "Pt": "6 O (4 at 2.02 and 2 at 2.06 Å) [PtO₆ octahedron, angles 82 to 98°]", "O1": "1 Pt at 2.06 Å, 1 Sr at 2.51 Å and 4 Ba at 2.84 Å", "O2": "1 Pt at 2.06 Å, 1 Ba at 2.54 Å and 4 Sr at 2.83 Å", "O3": "2 Pt at 2.02 Å (165° apart), 2 Sr at 2.58 Å and 2 Ba at 2.93 Å"}, "shortest_distances_of_other_pairs_Å": {"Ba–Pt": 3.39, "Sr–Pt": 3.4, "Ba–Sr": 3.76}, "lowest_mixture_of_other_formulas": [{"formula": "BaPtO3", "space_group": "P6_3cm", "share_of_atoms": 0.417, "formation_energy_eV_per_atom": -1.738, "structure_is_by_analogy": true}, {"formula": "Sr4PtO6", "space_group": "R-3c", "share_of_atoms": 0.393, "formation_energy_eV_per_atom": -2.488, "structure_is_from": "the Materials Project"}, {"formula": "Ba5Pt2O9", "space_group": "P321", "share_of_atoms": 0.191, "formation_energy_eV_per_atom": -2.183, "structure_is_from": "the Materials Project"}], "energy_above_that_mixture_meV_per_atom": 73}, "notes_on_the_results": {"notes": ["Through its 9 O, Ba shares faces with 4 Ba, 1 Sr and 4 Pt, edges with 4 Sr, and corners with 4 Ba, 4 Sr and 1 Pt. Through its 9 O, Sr shares faces with 1 Ba, 4 Sr and 4 Pt, edges with 4 Ba, and corners with 4 Ba, 4 Sr and 1 Pt. Through its 6 O, Pt shares faces with 4 Ba and 4 Sr, and corners with 1 Ba, 1 Sr and 4 Pt (Pt–O–Pt 165°).", "No lower state came from starting with parallel or opposed spins.", "It has no gap, as the valence and conduction bands overlap, by at least 0.35 eV.", "With spin–orbit coupling it has no gap, as the valence and conduction bands overlap by at least 0.39 eV. Without it there is none, as they overlap by at least 0.35 eV. The two overlaps come from different k-points, so a change in them needn't all be the coupling's.", "Its bands, in r²SCAN, touch or overlap only slightly, and that functional can close a real gap."]}, "run_times": {"relaxation_and_ground_state": ["The learned potential PET-MAD, first guess at the structure, which DFT may not use (7 atoms): 11 s on 4 vCPUs (AMD EPYC).", "Our DFT code, r²SCAN single point, 9 runs: from 8 s (7 atoms, 200 k-points, light settings) to 26 s (14 atoms, 128 k-points, spin-polarised, light settings) on 4 vCPUs (AMD EPYC), summing to 2.0 min.", "Our DFT code, r²SCAN single point (14 atoms, 144 k-points, spin-polarised, light settings): 15 s on 16 vCPUs (AMD EPYC).", "Our DFT code, r²SCAN relaxation (7 atoms, 400 k-points, 5 steps): 26 s on 4 vCPUs (Intel Xeon).", "Our DFT code, r²SCAN single point with band energies, 2 runs (7 atoms, 400 k-points): 13 s (bands at 7 k-points) and 40 s (bands at 184 k-points) on 4 vCPUs.", "Our DFT code, r²SCAN single point with band energies (7 atoms, 400 k-points, bands at 625 k-points): 14 s on 16 vCPUs (AMD EPYC).", "Our DFT code, r²SCAN single point with density of states (7 atoms, 243 k-points, 1,944-point k-mesh for the density of states): 21 s on 4 vCPUs (AMD EPYC).", "Our DFT code, r²SCAN+SOC single point with density of states (7 atoms, 243 k-points, 1,944-point k-mesh for the density of states): 18 s on 16 vCPUs (AMD EPYC).", "Our DFT code, r²SCAN+SOC single point with band energies (7 atoms, 243 k-points, bands at 9 k-points): 35 s on 4 vCPUs (Intel Xeon).", "Together these used 30 vCPU-minutes."]}}